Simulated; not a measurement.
{"formula": "La2ZrS5", "space_group": "Pnma", "property": "relaxed structure and ground state", "method": {"name": "optB86b-vdW", "program": "VASP 6.6.1", "in_general": "The crystal is relaxed with density functional theory in VASP, a plane-wave PAW code, using optB86b-vdW, a nonlocal van der Waals functional, with spin. DFT starts from a learned potential's guess (PET-MAD or PET-OMat) where that lies near the starting structure, and from the starting structure too where the guess goes far. A few collinear magnetic orders are tried wherever a moment survives, and the relaxation keeps the starting symmetry unless such an order lowers it. All this is at 0 K, for perfectly ordered crystals, without zero-point energy, spin–orbit coupling or a Hubbard U. VASP gives the energies, forces and stresses, and our own optimiser moves the atoms and the cell, with the stress corrected for the finite cutoff."}, "values": {"volume_Å3_per_atom": 21.6, "density_g_per_cm3": 5.09, "formation_energy_eV_per_atom": -2.146, "band_gap_eV": 1.1, "least_direct_gap_eV": 1.1, "magnetic_order": "none"}, "structure": {"cell": {"a": 11.399, "b": 8.231, "c": 7.367}, "sites": [["La", "8d", 0.1708, 0.0021, 0.0626], ["Zr", "4c", 0.0108, 0.25, 0.5736], ["S", "4c", 0.0043, 0.25, 0.9429], ["S", "4c", 0.1943, 0.25, 0.3619], ["S", "4c", 0.2907, 0.25, 0.8427], ["S", "8d", 0.0717, 0.5356, 0.6799]], "relaxed_in": "optB86b-vdW", "starting_structure": "a measured one from the Crystallography Open Database", "before_relaxation": {"space_group": "Pnma", "cell": {"a": 11.478, "b": 8.201, "c": 7.38}, "sites": [["La", "8d", 0.1712, 0.0018, 0.0584], ["Zr", "4c", 0.01, 0.25, 0.5709], ["S", "4c", 0.0044, 0.25, 0.9423], ["S", "4c", 0.1931, 0.25, 0.3594], ["S", "4c", 0.2915, 0.25, 0.84], ["S", "8d", 0.0736, 0.5347, 0.6777]]}}, "measured": ["Measured at 100 K: a = 11.478 Å, b = 8.201 Å and c = 7.380 Å (Raw and Ibers, Acta Crystallographica E, 2011; COD 2232987). The relaxed volume is 0.5% smaller. In the measured cell, the relaxed fractional coordinates put every atom within 0.04 Å of its measured place."], "notes_on_the_results": {"notes": ["Relaxed La₂ZrS₅: space group Pnma, 32 atoms in the primitive cell, 21.60 Å³ per atom, 5.09 g/cm³", "Neighbours: La has 9 S at 2.88 to 3.36 Å. Zr has 7 S at 2.57 to 2.74 Å. S1 has 1 Zr at 2.72 Å and 4 La (2 at 2.88 and 2 at 2.92 Å). S2 has 1 Zr at 2.61 Å and 4 La (2 at 2.98 and 2 at 3.02 Å). S3 has 1 Zr at 2.58 Å and 4 La (2 at 2.94 and 2 at 2.96 Å). S4 has 2 Zr at 2.57 and 2.74 Å (107° apart) and 3 La (1 at 3.05, 1 at 3.07 and 1 at 3.36 Å). The shortest La–Zr distance is 3.97 Å.", "Formation energy: −2.146 eV per atom, from double hcp La (space group P6_3/mmc), hcp Zr (space group P6_3/mmc) and orthorhombic S₈ (space group Fddd).", "Magnetism: no moments survive from a start with parallel spins.", "Band gap (optB86b-vdW): 1.10 eV, direct, at Γ."]}, "run_times": {"this_calculation": ["The learned potential PET-MAD, first guess at the structure, which DFT may not use (32 atoms): 15 s on 4 vCPUs (AMD EPYC).", "VASP, optB86b-vdW single point, 2 runs (32 atoms): 6.1 min (8 k-points, spin-polarised, light settings) and 7.0 min (36 k-points) on 32 vCPUs (AMD EPYC).", "The learned potential PET-OMat, finite-difference Hessian to precondition DFT's relaxation (32 atoms): 14 s on 4 vCPUs (AMD EPYC).", "VASP, optB86b-vdW relaxation (32 atoms, 8 k-points, 6 steps): 14 min on 32 vCPUs (Intel Xeon).", "VASP, optB86b-vdW single point with band energies (32 atoms, 18 k-points, bands at 65 k-points): 34 min on 32 vCPUs (AMD EPYC).", "Together these used 33 vCPU-hours."]}}